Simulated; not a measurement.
{"series": "Elemental metals", "what_changes": "the element", "about": "These values are gathered from the members' own records, and the series may have further members that aren't given here. A pair of members is compared in the methods that have both. The methods disagree on it if two put it in opposite orders, each by more than any stated margin, and it's otherwise too close to tell if one is within that margin. Signs are counted likewise. A percentage is null where the mean size is within the margin. Agreement between methods doesn't show that they're right.", "quantities": [{"quantity": "the mean ρλ at 295 K, in 1e-16 Ω m²", "methods_and_checks": ["Plane-wave PAW DFT in our DFT code, on perfect crystals, each at its functional's own 0 K lattice."], "members": [{"member": "Cu (fcc), as the reference", "r²SCAN": 6.57, "PBEsol": 6.52, "RPBE": 6.92, "r²SCAN with spin–orbit coupling": 6.58, "LAK": 6.59, "TASK": 6.57, "HSE06": 6.58, "r²SCAN in VASP": 6.57}, {"member": "Ag (fcc)", "r²SCAN": 8.51, "PBEsol": 8.36, "RPBE": 8.91, "r²SCAN with spin–orbit coupling": 8.51, "LAK": 8.51, "TASK": 8.49, "HSE06": 8.54}, {"member": "Al (fcc)", "r²SCAN": 5.31, "PBEsol": 5.04, "RPBE": 5.09, "r²SCAN with spin–orbit coupling": 5.32, "LAK": 5.42, "TASK": 6.06, "HSE06": 5.2}, {"member": "Au (fcc)", "r²SCAN": 8.52, "PBEsol": 8.37, "RPBE": 8.82, "r²SCAN with spin–orbit coupling": 8.55, "LAK": 8.51, "TASK": 8.5, "HSE06": 8.57}, {"member": "Co (fcc)"}, {"member": "Co (hcp)"}, {"member": "Ir (fcc)", "r²SCAN": 3.73, "PBEsol": 3.68, "RPBE": 3.77, "r²SCAN with spin–orbit coupling": 3.95, "LAK": 3.79, "TASK": 3.71, "HSE06": 3.91, "r²SCAN in VASP": 3.75}, {"member": "Mo (bcc)", "r²SCAN": 6.23, "PBEsol": 5.86, "RPBE": 6.2, "r²SCAN with spin–orbit coupling": 6.31, "LAK": 6.46, "TASK": 6.12, "HSE06": 6.77, "r²SCAN in VASP": 6.31}, {"member": "Nb (bcc)", "note": "In r²SCAN, RPBE and r²SCAN with spin–orbit coupling the program warned that its phonons hadn't converged with their meshes.", "r²SCAN": 3.96, "PBEsol": 3.84, "RPBE": 4.02, "r²SCAN with spin–orbit coupling": 3.96, "LAK": 4.02, "TASK": 3.96, "HSE06": 4.04}, {"member": "Ni (fcc)"}, {"member": "Os (hcp)", "note": "In HSE06 the program warned of a possible lower state, with a gap or unpaired spins, though true metals can get that warning too. A search of the primitive cell found none.", "r²SCAN": 5.6, "PBEsol": 5.52, "RPBE": 5.67, "r²SCAN with spin–orbit coupling": 5.86, "LAK": 5.76, "TASK": 5.54, "HSE06": 5.74, "r²SCAN in VASP": 5.63}, {"member": "Pd (fcc)"}, {"member": "Pt (fcc)"}, {"member": "Re (hcp)", "note": "Its lattice has imaginary harmonic phonons at 295 K in r²SCAN, of up to 1.3i meV. Whether the real crystal keeps this structure wasn't calculated. In HSE06 the program warned of a possible lower state, with a gap or unpaired spins, though true metals can get that warning too. A search of the primitive cell found none.", "r²SCAN": 6.04, "PBEsol": 5.82, "RPBE": 6.09, "r²SCAN with spin–orbit coupling": 7.92, "LAK": 6.42, "TASK": 6.03, "HSE06": 6.31}, {"member": "Rh (fcc)", "r²SCAN": 3.22, "PBEsol": 3.22, "RPBE": 3.31, "r²SCAN with spin–orbit coupling": 3.31, "LAK": 3.2, "TASK": 3.18, "HSE06": 3.58, "r²SCAN in VASP": 3.26}, {"member": "Ru (hcp)", "note": "In HSE06 the program warned of a possible lower state, with a gap or unpaired spins, though true metals can get that warning too. A search of the primitive cell found none.", "r²SCAN": 4.61, "PBEsol": 4.58, "RPBE": 4.7, "r²SCAN with spin–orbit coupling": 4.64, "LAK": 4.59, "TASK": 4.5, "HSE06": 4.65, "r²SCAN in VASP": 4.63}, {"member": "Ta (bcc)", "r²SCAN": 4.33, "PBEsol": 4.12, "RPBE": 4.39, "r²SCAN with spin–orbit coupling": 4.36, "LAK": 4.54, "TASK": 4.41, "HSE06": 4.47, "r²SCAN in VASP": 4.33}, {"member": "Ti (hcp)", "note": "Its lattice has imaginary harmonic phonons at 295 K in r²SCAN, of up to 1.9i meV. Whether the real crystal keeps this structure wasn't calculated. In HSE06 the program warned of a possible lower state, with a gap or unpaired spins, though true metals can get that warning too. A search of the primitive cell found none.", "r²SCAN": 11.9, "PBEsol": 11.2, "RPBE": 11.9, "r²SCAN with spin–orbit coupling": 11.9, "LAK": 12.3, "TASK": 12.3, "HSE06": 13.3, "r²SCAN in VASP": 12.1}, {"member": "V (bcc)", "note": "In HSE06 the program warned of a possible lower state, with a gap or unpaired spins, though true metals can get that warning too. A search of the primitive cell found one 37 meV an atom lower, with moments of up to 0.72 µB. All other HSE06 values here are of the higher state. In HSE06 the lower one's mean ρλ is 5.11e-16 Ω m², or 1.42 times the higher one's. Hybrids tend to overstate metals' magnetism, and no finer mesh was tried, so the real crystal may have no such state.", "r²SCAN": 3.52, "PBEsol": 3.37, "RPBE": 3.59, "r²SCAN with spin–orbit coupling": 3.52, "LAK": 3.65, "TASK": 3.58, "HSE06": 3.59}, {"member": "W (bcc)", "r²SCAN": 8.88, "PBEsol": 7.87, "RPBE": 8.74, "r²SCAN with spin–orbit coupling": 10.3, "LAK": 10.2, "TASK": 9.14, "HSE06": 9.95}]}, {"quantity": "the bulk's mean phonon-limited resistivity at 295 K, in µΩ cm", "methods_and_checks": ["Plane-wave PAW DFT in our DFT code, on perfect crystals, each at its functional's own 0 K lattice. The linearised Boltzmann equation was solved with harmonic phonons and their couplings from density-functional perturbation theory. It leaves out thermal expansion, anharmonicity, defects, and scattering by other electrons or by spins. A mean resistivity is that of the mean conductivity. A mean free path is the Fermi surface's ρλ over the resistivity, unless it's weighted by the current. This method passed its lab check on elemental metals. At room temperature the main method differed from the measured phonon-limited resistivities of 7 nonmagnetic cubic metals by 8% on average (6 too low), and gave no value for one hexagonal one. In the one magnet, whose scattering by spins it leaves out, it was 55% too low. It differed from less certain values for Ru by 13% on average (all too low)."], "members": [{"member": "Cu (fcc), as the reference", "r²SCAN": 1.66, "PBEsol": 1.62, "RPBE": 1.87}, {"member": "Ag (fcc)", "r²SCAN": 1.73, "PBEsol": 1.6, "RPBE": 2.15, "r²SCAN with spin–orbit coupling": 1.75}, {"member": "Al (fcc)", "r²SCAN": 2.15, "PBEsol": 2.34, "RPBE": 2.54}, {"member": "Au (fcc)", "r²SCAN": 2.81, "PBEsol": 2.35, "RPBE": 3.29, "r²SCAN with spin–orbit coupling": 3.27}, {"member": "Co (fcc)"}, {"member": "Co (hcp)"}, {"member": "Ir (fcc)", "r²SCAN": 4.66, "PBEsol": 4.25, "RPBE": 5.01, "r²SCAN with spin–orbit coupling": 5.33}, {"member": "Mo (bcc)", "r²SCAN": 5.29, "PBEsol": 5.18, "RPBE": 5.8, "r²SCAN with spin–orbit coupling": 5.36}, {"member": "Nb (bcc)", "note": "In r²SCAN, RPBE and r²SCAN with spin–orbit coupling the program warned that its phonons hadn't converged with their meshes.", "r²SCAN": 19.6, "PBEsol": 15.8, "RPBE": 17.6, "r²SCAN with spin–orbit coupling": 19.5}, {"member": "Ni (fcc)"}, {"member": "Os (hcp)", "r²SCAN": 7.24, "PBEsol": 6.75, "RPBE": 7.79, "r²SCAN with spin–orbit coupling": 8.14}, {"member": "Pd (fcc)"}, {"member": "Pt (fcc)"}, {"member": "Re (hcp)", "note": "Its lattice has imaginary harmonic phonons at 295 K in r²SCAN, of up to 1.3i meV. Whether the real crystal keeps this structure wasn't calculated.", "PBEsol": 12.2, "RPBE": 14.5, "r²SCAN with spin–orbit coupling": 15.7}, {"member": "Rh (fcc)", "r²SCAN": 4.5, "PBEsol": 4.1, "RPBE": 4.96, "r²SCAN with spin–orbit coupling": 4.78}, {"member": "Ru (hcp)", "r²SCAN": 6.37, "PBEsol": 5.92, "RPBE": 6.96, "r²SCAN with spin–orbit coupling": 6.53}, {"member": "Ta (bcc)", "r²SCAN": 13.9, "PBEsol": 12.1, "RPBE": 14.0, "r²SCAN with spin–orbit coupling": 14.4}, {"member": "Ti (hcp)", "note": "Its lattice has imaginary harmonic phonons at 295 K in r²SCAN, of up to 1.9i meV. Whether the real crystal keeps this structure wasn't calculated.", "PBEsol": 48.3, "RPBE": 45.1}, {"member": "V (bcc)", "note": "By 295 K its mean free path is as short as 1.2 nm, or a few atomic spacings, where the Boltzmann equation is unreliable.", "r²SCAN": 29.5, "PBEsol": 23.0, "RPBE": 25.7}, {"member": "W (bcc)", "r²SCAN": 4.92, "PBEsol": 5.04, "RPBE": 5.54, "r²SCAN with spin–orbit coupling": 5.35}]}, {"quantity": "the mean resistivity of a 10 nm square line with diffuse walls at 295 K, in µΩ cm", "methods_and_checks": ["Plane-wave PAW DFT in our DFT code, on perfect crystals, each at its functional's own 0 K lattice. Each film or square line is a flawless single crystal at 295 K, with the bulk's bands, and with walls that are assumed to scatter every electron diffusely. Grain boundaries, liners, surface states and confinement are left out, so the narrowest widths only show that model's limit. It's solved in the relaxation-time approximation, in which each state takes the transport time of the nearest patch of the Fermi surface in the bulk's full Boltzmann solution for scattering by phonons. A mean is over 192 evenly spread orientations, as for long grains in series. This model passed its lab check on elemental metals' films. With diffuse faces the main method differed from 16 measured rises in resistivity of thin single-crystal films, of 6 elemental metals and nearly all from one laboratory, by 39% on average (12 too low), where our limit for passing is 50%, and gave about half of the one magnet's. It differed from 12 less certain values by a factor of 1.5 on average. An earlier study of this model missed a stricter limit on more films. Lines are unchecked. No compound has a firm check."], "members": [{"member": "Cu (fcc), as the reference", "r²SCAN": 8.12, "PBEsol": 8.03, "RPBE": 8.68}, {"member": "Ag (fcc)", "r²SCAN": 10.1, "PBEsol": 9.83, "RPBE": 10.9, "r²SCAN with spin–orbit coupling": 10.1}, {"member": "Al (fcc)", "r²SCAN": 7.35, "PBEsol": 7.23, "RPBE": 7.46}, {"member": "Au (fcc)", "r²SCAN": 11.1, "PBEsol": 10.5, "RPBE": 11.9, "r²SCAN with spin–orbit coupling": 11.6}, {"member": "Co (fcc)"}, {"member": "Co (hcp)"}, {"member": "Ir (fcc)", "r²SCAN": 8.22, "PBEsol": 7.77, "RPBE": 8.6, "r²SCAN with spin–orbit coupling": 9.05}, {"member": "Mo (bcc)", "r²SCAN": 11.5, "PBEsol": 11.0, "RPBE": 12.0, "r²SCAN with spin–orbit coupling": 11.7}, {"member": "Nb (bcc)", "note": "In r²SCAN, RPBE and r²SCAN with spin–orbit coupling the program warned that its phonons hadn't converged with their meshes.", "r²SCAN": 23.3, "PBEsol": 19.4, "RPBE": 21.4, "r²SCAN with spin–orbit coupling": 23.2}, {"member": "Ni (fcc)"}, {"member": "Os (hcp)", "r²SCAN": 13.1, "PBEsol": 12.6, "RPBE": 13.8, "r²SCAN with spin–orbit coupling": 14.3}, {"member": "Pd (fcc)"}, {"member": "Pt (fcc)"}, {"member": "Re (hcp)", "note": "Its lattice has imaginary harmonic phonons at 295 K in r²SCAN, of up to 1.3i meV. Whether the real crystal keeps this structure wasn't calculated.", "PBEsol": 18.7, "RPBE": 21.5, "r²SCAN with spin–orbit coupling": 23.8}, {"member": "Rh (fcc)", "r²SCAN": 7.57, "PBEsol": 7.17, "RPBE": 8.1, "r²SCAN with spin–orbit coupling": 7.93}, {"member": "Ru (hcp)", "r²SCAN": 11.3, "PBEsol": 10.8, "RPBE": 12.0, "r²SCAN with spin–orbit coupling": 11.5}, {"member": "Ta (bcc)", "r²SCAN": 17.9, "PBEsol": 15.9, "RPBE": 18.0, "r²SCAN with spin–orbit coupling": 18.4}, {"member": "Ti (hcp)", "note": "Its lattice has imaginary harmonic phonons at 295 K in r²SCAN, of up to 1.9i meV. Whether the real crystal keeps this structure wasn't calculated.", "PBEsol": 59.0, "RPBE": 56.2}, {"member": "V (bcc)", "note": "By 295 K its mean free path is as short as 1.2 nm, or a few atomic spacings, where the Boltzmann equation is unreliable.", "r²SCAN": 32.6, "PBEsol": 26.0, "RPBE": 28.9}, {"member": "W (bcc)", "r²SCAN": 13.6, "PBEsol": 12.8, "RPBE": 14.1, "r²SCAN with spin–orbit coupling": 15.4}]}]}